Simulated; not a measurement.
{"formula": "Nb7Ni6", "space_group": "R-3m", "property": "magnetocrystalline anisotropy and orbital moments", "method": {"name": "r²SCAN with spin–orbit coupling, in the projected form, by second variation, summed by tetrahedra, without the spins' canting", "program": "dft", "known_error": "On 20 ferromagnetic metals in our tests, given their measured structures and orders, it had the measured easy direction for 16 and the anisotropy constant within a factor of two for 10, but another order can reverse its sign. r²SCAN has no unique form for spins that can tilt. On 60 random magnets with small cells, in the DFT code but with smearing, older PAW data and coarser k-meshes, the spin–orbit part in its multicollinear form, which we trust less, differed from the projected form's by a median of 21%, and had the other sign for 6."}, "notes": ["The anisotropy is for 0 K, and includes the dipolar energy. We haven't tested the orbital moments against measurements.", "An element's sites are numbered as they come in the structure."], "caution": "Some of these results are doubtful; see the notes after them.", "values": {"anisotropy_constant_MJ_per_m3": -0.012, "anisotropy_energy_meV_per_magnetic_atom": -0.0023, "easy_plane_at_right_angles_to": "c", "direction_is_clear_of_the_k_point_error": false, "spin_magnetisation_T": 0.1, "orbital_moments_μB": {"spins along c": {"Nb1": -0.007, "Nb2": -0.003, "Nb4": 0.004, "Ni": 0.016}, "spins along a": {"Nb1": 0.003, "Nb2": -0.003, "Nb4": 0.001, "Ni": 0.011}}}, "structure": {"cell": {"a": 4.903, "c": 26.81}, "sites": [["Nb", "3a", 0, 0, 0], ["Nb", "6c", 0, 0, 0.1642], ["Nb", "6c", 0, 0, 0.3468], ["Nb", "6c", 0, 0, 0.4513], ["Ni", "18h", 0.1637, 0.8363, 0.745]], "relaxed_in": "r²SCAN", "starting_structure": "a calculated one from the Materials Project"}, "ground_state": {"method": "r²SCAN", "program": "dft", "energy_above_hull_meV_per_atom": 0, "magnetic_order": "ferromagnetic", "kind_of_order_is_decided_in_this_method": false}, "notes_on_the_results": {"notes": ["Spin–orbit coupling is added to the collinear state by second variation. In r²SCAN the spin moments within atomic spheres are Nb1 0.05, Nb3 0.10, Ni 0.23 μB.", "The spins come out lying in the plane at right angles to c. Along c they cost 0.0023 meV per magnetic atom more, so K = −0.0119 MJ/m³, to within about 0.0156 from the k-points and how they are summed. K is too near its error, so which direction is easier isn't settled.", "In meV per magnetic atom, the energy along a less that along c is made of −0.0073 from spin–orbit coupling in second variation with smearing, +0.0054 from removing the smearing and −0.0005 from the dipolar fields between the atoms (without a sample's shape). Half the change in each element's spin–orbit energy is Nb +0.0005, Ni −0.0076. That splits what two elements cause together equally between them, and would add up to the first part if second order were exact. The shares leave out what removing the smearing adds, so they are at best a rough guide to which element causes the anisotropy.", "Orbital moments are means over a site's atoms, projected on orthogonalised (Löwdin) atomic orbitals, in second variation, and positive where parallel to the atom's spin.", "The anisotropy field 2|K|/M would be 0.310 T, but no field, magnetic hardness or energy product is given as a value, since K's sign isn't settled.", "The dipolar part is summed over the spin density of the run without spin–orbit coupling. It leaves out each atom's field on itself, taking an atom to be all the points that lie nearest to it.", "In its projected form, r²SCAN sees the spin density only along the direction that is being tested, so a tilt of the spins away from that direction has no exchange field. Symmetry lets the spins cant when they lie along some of these directions. The projected form leaves out the energy of that canting, which can exceed the whole anisotropy, and reverse its sign.", "The finest k-mesh has 2,048 points. The directions' energies are summed on it by tetrahedra, which have no smearing but converge more slowly with the k-mesh. The density, the spin and orbital moments and the elements' shares have a Gaussian smearing of 0.1 eV. The PAW data and the cutoff, of 528 eV, are the defaults of the DFT code.", "The remaining notes are on the crystal's structure and ground state.", "The magnetic order is undecided, since the lowest states are too close to rank with confidence. DFT often gives a metal weak moments that the real one lacks, so this one's may not be real."]}, "run_times": {"this_property": ["r²SCAN single point (13 atoms, 256 k-points, spin-polarised): 69 s on 4 vCPUs (Intel Xeon).", "NumPy and SciPy, dipolar sum over the spin density: 16 s on 4 vCPUs (Intel Xeon).", "r²SCAN single point with force-theorem magnetic anisotropy, continued from the converged state (13 atoms, 256 k-points, 2,048-point k-mesh for the non-self-consistent bands, spin-polarised): 10 min on 4 vCPUs (Intel Xeon).", "Together these used 47 vCPU-minutes."]}}